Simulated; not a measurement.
{"material": "amorphous SiZrO₄ on GaN", "family": "amorphous insulators on GaN and silicon carbide", "design": {"channel": "GaN", "host": "Zr", "guest": "Si", "share": 0.5, "nitrogen": 0}, "what": "one periodic stack of amorphous SiZrO₄ and GaN(0001), with two interfaces", "formula": "Ga120Zr19H18N120O85Si19", "method": "Quenched from the melt with the learned potential PET-MAD, and partly relaxed in r²SCAN with the channel's inner planes held. The barriers use this stack's line-up, HSE06 edges for the channel, and dielectric-dependent PBE0 edges for the vibrating glass. The channel is two mirrored halves, whose backs are capped with hydrogen and face each other across a gap.", "check_against_measurements": {"summary": "Barriers for holes were compared with 18 photoemission values from three groups, mostly of simple oxides on GaN. A change of insulator within one group's values was 0.63 eV off, against 1.03 eV for predicting no change, but among the metal oxides alone it was hardly better than predicting no change. Barriers for electrons failed the same check (1.6 eV off, no better than no change), and oxynitrides, the interface's own dipole and the other properties are unchecked.", "properties": {"barrier for holes": {"bar": "missed, with an error in a change of 0.63 eV, where 0.5 was allowed and predicting no change gives 1.03", "least_change_taken_as_resolved": "0.65 eV"}}, "failed": {"barrier for electrons": "an error in a change of 1.63 eV, against a bar of 0.50 and 1.60 for predicting no change"}}, "known_limit": "Against 12 measured cases on GaN and SiC, ten of this method's conduction edges were within about 0.8 eV, as often high as low. MgO's was about 3 eV too low, and that of an oxide of Al and Ti 1.5 eV too high. So a change in the barrier for electrons between insulators was no better than predicting none.", "caveats": ["By our own rule, a cell is partly crystallised if its cations' strongest Bragg peak is over half a perfect crystal's. Glassy ones have 0.15 to 0.4 of it, and some lie between.", "The hybrid's gaps of these glasses can miss those of real films by about 2 eV either way. Silica's is 9.9 eV against a measured 8.9 (Afanas'ev and Stesmans, 2000), and MgO's barriers on GaN are 2.3 eV for holes and 0.1 for electrons, against a measured 1.2 and 2.8 (Supardan and colleagues, 2019)."], "against_photoemission": "This very pair wasn't compared. In the check's SiO₂ on GaN, the barrier for holes is within 0.1 eV of the median of 2 series of measurements (whose values span 1.2 eV). In the check's ZrO₂ on GaN, the insulator's conduction edge over the channel's valence edge is 0.32 eV below one group's measured value, and the barrier for holes is 0.75 eV above one group's measured value. This design may miss by another amount.", "quench_ps": 13.8, "partly_crystallised": false, "strongest_bragg_peak_of_the_cations": 0.21, "barriers_ev": {"electrons": 2.236, "holes": 1.917}, "r2scan_gap_at_one_k_point_ev": 2.413, "largest_force_left_ev_angstrom": 0.051, "structure_from_learned_potential": {"lattice_angstrom": [[9.567, 5.524, 0.0], [-9.567, 5.524, 0.0], [0.0, 0.0, 47.787]], "sites_fractional": [["Ga", 0.9984, 0.5001, 0.5891], ["Ga", 0.1657, 0.8318, 0.5848], ["Ga", 0.996, 0.9969, 0.5869], ["Ga", 0.1637, 0.3367, 0.5882], ["Ga", 0.3282, 0.6643, 0.5887], ["Ga", 0.3321, 0.1649, 0.5805], ["Ga", 0.5005, 0.5048, 0.586], ["Ga", 0.6647, 0.8362, 0.5889], ["Ga", 0.4995, 0.0033, 0.587], ["Ga", 0.6673, 0.3338, 0.585], ["Ga", 0.8348, 0.6694, 0.5879], ["Ga", 0.8289, 0.167, 0.5882], ["N", 0.1631, 0.6636, 0.5733], ["N", 0.3322, 0.9994, 0.5722], ["N", 0.1649, 0.1683, 0.5748], ["N", 0.3324, 0.4998, 0.5736], ["N", 0.4949, 0.8327, 0.5749], ["N", 0.4992, 0.3339, 0.5734], ["N", 0.6706, 0.6726, 0.5739], ["N", 0.832, 0.002, 0.5744], ["N", 0.6654, 0.1676, 0.572], ["N", 0.8339, 0.5032, 0.5743], ["N", 0.9978, 0.8325, 0.5723], ["N", 0.9952, 0.3331, 0.574], ["Ga", 0.1661, 0.6652, 0.533], ["Ga", 0.3337, 0.9985, 0.5316], ["Ga", 0.1645, 0.1671, 0.5326], ["Ga", 0.3329, 0.5003, 0.5331], ["Ga", 0.4991, 0.8327, 0.5337], ["Ga", 0.5015, 0.3349, 0.5319], ["Ga", 0.6685, 0.6688, 0.5332], ["Ga", 0.8324, 0.0003, 0.5335], ["Ga", 0.6671, 0.1664, 0.5323], ["Ga", 0.835, 0.5015, 0.5332], ["Ga", 0.9991, 0.8328, 0.5324], ["Ga", 0.9985, 0.3333, 0.5335], ["N", 0.0, 0.5, 0.5194], ["N", 0.1667, 0.8333, 0.5194], ["N", 0.0, 0.0, 0.5194], ["N", 0.1667, 0.3333, 0.5194], ["N", 0.3333, 0.6667, 0.5194], ["N", 0.3333, 0.1667, 0.5194], ["N", 0.5, 0.5, 0.5194], ["N", 0.6667, 0.8333, 0.5194], ["N", 0.5, 0.0, 0.5194], ["N", 0.6667, 0.3333, 0.5194], ["N", 0.8333, 0.6667, 0.5194], ["N", 0.8333, 0.1667, 0.5194], ["Ga", 0.0, 0.5, 0.4784], ["Ga", 0.1667, 0.8333, 0.4784], ["Ga", 0.0, 0.0, 0.4784], ["Ga", 0.1667, 0.3333, 0.4784], ["Ga", 0.3333, 0.6667, 0.4784], ["Ga", 0.3333, 0.1667, 0.4784], ["Ga", 0.5, 0.5, 0.4784], ["Ga", 0.6667, 0.8333, 0.4784], ["Ga", 0.5, 0.0, 0.4784], ["Ga", 0.6667, 0.3333, 0.4784], ["Ga", 0.8333, 0.6667, 0.4784], ["Ga", 0.8333, 0.1667, 0.4784], ["N", 0.1667, 0.6667, 0.465], ["N", 0.3333, 1.0, 0.465], ["N", 0.1667, 0.1667, 0.465], ["N", 0.3333, 0.5, 0.465], ["N", 0.5, 0.8333, 0.465], ["N", 0.5, 0.3333, 0.465], ["N", 0.6667, 0.6667, 0.465], ["N", 0.8333, 1.0, 0.465], ["N", 0.6667, 0.1667, 0.465], ["N", 0.8333, 0.5, 0.465], ["N", 0.0, 0.8333, 0.465], ["N", 1.0, 0.3333, 0.465], ["Ga", 0.1667, 0.6667, 0.4241], ["Ga", 0.3333, 1.0, 0.4241], ["Ga", 0.1667, 0.1667, 0.4241], ["Ga", 0.3333, 0.5, 0.4241], ["Ga", 0.5, 0.8333, 0.4241], ["Ga", 0.5, 0.3333, 0.4241], ["Ga", 0.6667, 0.6667, 0.4241], ["Ga", 0.8333, 1.0, 0.4241], ["Ga", 0.6667, 0.1667, 0.4241], ["Ga", 0.8333, 0.5, 0.4241], ["Ga", 0.0, 0.8333, 0.4241], ["Ga", 1.0, 0.3333, 0.4241], ["N", 0.0, 0.5, 0.4107], ["N", 0.1667, 0.8333, 0.4107], ["N", 0.0, 0.0, 0.4107], ["N", 0.1667, 0.3333, 0.4107], ["N", 0.3333, 0.6667, 0.4107], ["N", 0.3333, 0.1667, 0.4107], ["N", 0.5, 0.5, 0.4107], ["N", 0.6667, 0.8333, 0.4107], ["N", 0.5, 0.0, 0.4107], ["N", 0.6667, 0.3333, 0.4107], ["N", 0.8333, 0.6667, 0.4107], ["N", 0.8333, 0.1667, 0.4107], ["Ga", 0.0, 0.5, 0.3697], ["Ga", 0.1667, 0.8333, 0.3697], ["Ga", 0.0, 0.0, 0.3697], ["Ga", 0.1667, 0.3333, 0.3697], ["Ga", 0.3333, 0.6667, 0.3697], ["Ga", 0.3333, 0.1667, 0.3697], ["Ga", 0.5, 0.5, 0.3697], ["Ga", 0.6667, 0.8333, 0.3697], ["Ga", 0.5, 0.0, 0.3697], ["Ga", 0.6667, 0.3333, 0.3697], ["Ga", 0.8333, 0.6667, 0.3697], ["Ga", 0.8333, 0.1667, 0.3697], ["N", 0.1667, 0.6667, 0.3564], ["N", 0.3333, 1.0, 0.3564], ["N", 0.1667, 0.1667, 0.3564], ["N", 0.3333, 0.5, 0.3564], ["N", 0.5, 0.8333, 0.3564], ["N", 0.5, 0.3333, 0.3564], ["N", 0.6667, 0.6667, 0.3564], ["N", 0.8333, 1.0, 0.3564], ["N", 0.6667, 0.1667, 0.3564], ["N", 0.8333, 0.5, 0.3564], ["N", 0.0, 0.8333, 0.3564], ["N", 1.0, 0.3333, 0.3564], ["H", 0.3333, 1.0, 0.335], ["H", 0.1667, 0.1667, 0.335], ["H", 0.3333, 0.5, 0.335], ["H", 0.5, 0.8333, 0.335], ["H", 0.6667, 0.6667, 0.335], ["H", 0.6667, 0.1667, 0.335], ["H", 0.8333, 0.5, 0.335], ["H", 0.0, 0.8333, 0.335], ["H", 1.0, 0.3333, 0.335], ["Ga", 0.0014, 0.5025, 0.9995], ["Ga", 0.1735, 0.8343, 0.0007], ["Ga", 0.0041, 0.0002, 0.0031], ["Ga", 0.1644, 0.3299, 0.0013], ["Ga", 0.3459, 0.6679, 0.9996], ["Ga", 0.339, 0.1701, 0.0021], ["Ga", 0.4993, 0.5035, 0.9969], ["Ga", 0.6682, 0.8395, 0.9976], ["Ga", 0.5012, 0.0021, 0.9996], ["Ga", 0.6652, 0.3347, 0.0029], ["Ga", 0.836, 0.6716, 0.9989], ["Ga", 0.8331, 0.1691, 0.0005], ["N", 0.174, 0.6659, 0.012], ["N", 0.3354, 0.0024, 0.0139], ["N", 0.1698, 0.1658, 0.0148], ["N", 0.332, 0.4944, 0.0135], ["N", 0.5056, 0.8391, 0.0138], ["N", 0.5006, 0.3391, 0.0141], ["N", 0.6677, 0.6707, 0.011], ["N", 0.8386, 0.0043, 0.0134], ["N", 0.667, 0.1673, 0.0143], ["N", 0.835, 0.5055, 0.0132], ["N", 0.0029, 0.8325, 0.0141], ["N", 0.9997, 0.3351, 0.0134], ["Ga", 0.1682, 0.6661, 0.0537], ["Ga", 0.334, 0.0003, 0.0546], ["Ga", 0.1673, 0.1668, 0.0552], ["Ga", 0.3338, 0.4992, 0.0541], ["Ga", 0.5012, 0.8343, 0.0541], ["Ga", 0.4998, 0.3349, 0.0546], ["Ga", 0.6664, 0.6672, 0.053], ["Ga", 0.8332, 0.0002, 0.0543], ["Ga", 0.6663, 0.1659, 0.0547], ["Ga", 0.834, 0.5015, 0.0542], ["Ga", 0.0001, 0.8325, 0.0547], ["Ga", 0.9998, 0.3335, 0.0543], ["N", 0.0, 0.5, 0.0677], ["N", 0.1667, 0.8333, 0.0677], ["N", 0.0, 0.0, 0.0677], ["N", 0.1667, 0.3333, 0.0677], ["N", 0.3333, 0.6667, 0.0677], ["N", 0.3333, 0.1667, 0.0677], ["N", 0.5, 0.5, 0.0677], ["N", 0.6667, 0.8333, 0.0677], ["N", 0.5, 0.0, 0.0677], ["N", 0.6667, 0.3333, 0.0677], ["N", 0.8333, 0.6667, 0.0677], ["N", 0.8333, 0.1667, 0.0677], ["Ga", 0.0, 0.5, 0.1087], ["Ga", 0.1667, 0.8333, 0.1087], ["Ga", 0.0, 0.0, 0.1087], ["Ga", 0.1667, 0.3333, 0.1087], ["Ga", 0.3333, 0.6667, 0.1087], ["Ga", 0.3333, 0.1667, 0.1087], ["Ga", 0.5, 0.5, 0.1087], ["Ga", 0.6667, 0.8333, 0.1087], ["Ga", 0.5, 0.0, 0.1087], ["Ga", 0.6667, 0.3333, 0.1087], ["Ga", 0.8333, 0.6667, 0.1087], ["Ga", 0.8333, 0.1667, 0.1087], ["N", 0.1667, 0.6667, 0.1221], ["N", 0.3333, 1.0, 0.1221], ["N", 0.1667, 0.1667, 0.1221], ["N", 0.3333, 0.5, 0.1221], ["N", 0.5, 0.8333, 0.1221], ["N", 0.5, 0.3333, 0.1221], ["N", 0.6667, 0.6667, 0.1221], ["N", 0.8333, 1.0, 0.1221], ["N", 0.6667, 0.1667, 0.1221], ["N", 0.8333, 0.5, 0.1221], ["N", 0.0, 0.8333, 0.1221], ["N", 1.0, 0.3333, 0.1221], ["Ga", 0.1667, 0.6667, 0.163], ["Ga", 0.3333, 1.0, 0.163], ["Ga", 0.1667, 0.1667, 0.163], ["Ga", 0.3333, 0.5, 0.163], ["Ga", 0.5, 0.8333, 0.163], ["Ga", 0.5, 0.3333, 0.163], ["Ga", 0.6667, 0.6667, 0.163], ["Ga", 0.8333, 1.0, 0.163], ["Ga", 0.6667, 0.1667, 0.163], ["Ga", 0.8333, 0.5, 0.163], ["Ga", 0.0, 0.8333, 0.163], ["Ga", 1.0, 0.3333, 0.163], ["N", 0.0, 0.5, 0.1764], ["N", 0.1667, 0.8333, 0.1764], ["N", 0.0, 0.0, 0.1764], ["N", 0.1667, 0.3333, 0.1764], ["N", 0.3333, 0.6667, 0.1764], ["N", 0.3333, 0.1667, 0.1764], ["N", 0.5, 0.5, 0.1764], ["N", 0.6667, 0.8333, 0.1764], ["N", 0.5, 0.0, 0.1764], ["N", 0.6667, 0.3333, 0.1764], ["N", 0.8333, 0.6667, 0.1764], ["N", 0.8333, 0.1667, 0.1764], ["Ga", 0.0, 0.5, 0.2174], ["Ga", 0.1667, 0.8333, 0.2174], ["Ga", 0.0, 0.0, 0.2174], ["Ga", 0.1667, 0.3333, 0.2174], ["Ga", 0.3333, 0.6667, 0.2174], ["Ga", 0.3333, 0.1667, 0.2174], ["Ga", 0.5, 0.5, 0.2174], ["Ga", 0.6667, 0.8333, 0.2174], ["Ga", 0.5, 0.0, 0.2174], ["Ga", 0.6667, 0.3333, 0.2174], ["Ga", 0.8333, 0.6667, 0.2174], ["Ga", 0.8333, 0.1667, 0.2174], ["N", 0.1667, 0.6667, 0.2308], ["N", 0.3333, 1.0, 0.2308], ["N", 0.1667, 0.1667, 0.2308], ["N", 0.3333, 0.5, 0.2308], ["N", 0.5, 0.8333, 0.2308], ["N", 0.5, 0.3333, 0.2308], ["N", 0.6667, 0.6667, 0.2308], ["N", 0.8333, 1.0, 0.2308], ["N", 0.6667, 0.1667, 0.2308], ["N", 0.8333, 0.5, 0.2308], ["N", 0.0, 0.8333, 0.2308], ["N", 1.0, 0.3333, 0.2308], ["H", 0.3333, 1.0, 0.2521], ["H", 0.1667, 0.1667, 0.2521], ["H", 0.3333, 0.5, 0.2521], ["H", 0.5, 0.8333, 0.2521], ["H", 0.6667, 0.6667, 0.2521], ["H", 0.6667, 0.1667, 0.2521], ["H", 0.8333, 0.5, 0.2521], ["H", 0.0, 0.8333, 0.2521], ["H", 1.0, 0.3333, 0.2521], ["O", 0.1546, 0.6763, 0.8846], ["O", 0.1386, 0.3496, 0.6252], ["Zr", 0.801, 0.6683, 0.9122], ["O", 0.7328, 0.8295, 0.7653], ["O", 0.0047, 0.4957, 0.6293], ["Zr", 0.2197, 0.6035, 0.7498], ["Si", 0.4428, 0.9304, 0.8425], ["O", 0.01, 0.8297, 0.9163], ["O", 0.5444, 0.5166, 0.622], ["O", 0.0551, 0.3627, 0.7297], ["Zr", 0.0527, 0.257, 0.9061], ["O", 0.0583, 0.176, 0.6968], ["O", 0.6291, 0.971, 0.7354], ["O", 0.2899, 0.9666, 0.9062], ["Zr", 0.2486, 0.3821, 0.6938], ["Zr", 0.5112, 0.3188, 0.9337], ["Si", 0.0022, 0.7597, 0.7405], ["Si", 0.6541, 0.1733, 0.6359], ["O", 0.1376, 0.2742, 0.9641], ["O", 0.7266, 0.2987, 0.7542], ["O", 0.5416, 0.6633, 0.6675], ["O", 0.6396, 0.3103, 0.9649], ["O", 0.4204, 0.7806, 0.8312], ["O", 0.3612, 0.7349, 0.921], ["O", 0.37, 0.3969, 0.6634], ["O", 0.3186, 0.2585, 0.8368], ["Si", 0.1512, 0.4913, 0.6389], ["O", 0.9206, 0.324, 0.8152], ["Zr", 0.3802, 0.4331, 0.8667], ["O", 0.0382, 0.4985, 0.7742], ["O", 0.4715, 0.9861, 0.9623], ["O", 0.8753, 0.6938, 0.7641], ["Zr", 0.8878, 0.4139, 0.7305], ["O", 0.5119, 0.9713, 0.874], ["Si", 0.6305, 0.8274, 0.6592], ["O", 0.8859, 0.6795, 0.6277], ["O", 0.4485, 0.4225, 0.9062], ["O", 0.9635, 0.4777, 0.962], ["O", 0.9925, 0.9598, 0.6241], ["O", 0.913, 0.5545, 0.8175], ["O", 0.6519, 0.203, 0.6688], ["Si", 0.3231, 0.9493, 0.7421], ["O", 0.5888, 0.3189, 0.8052], ["Zr", 0.696, 0.1576, 0.8809], ["Si", 0.4363, 0.467, 0.7405], ["Si", 0.1784, 0.1644, 0.951], ["O", 0.7252, 0.3302, 0.862], ["O", 0.1553, 0.9028, 0.7455], ["O", 0.1561, 0.5659, 0.8248], ["O", 0.6938, 0.3343, 0.6238], ["Zr", 0.4488, 0.9536, 0.9228], ["O", 0.6611, 0.012, 0.9177], ["O", 0.6487, 0.7085, 0.9147], ["O", 0.3189, 0.801, 0.7427], ["Zr", 0.476, 0.416, 0.8071], ["O", 0.3418, 0.5385, 0.728], ["O", 0.9009, 0.0616, 0.7385], ["O", 0.6473, 0.8416, 0.6261], ["O", 0.0347, 0.6344, 0.7328], ["Si", 0.0328, 0.8443, 0.95], ["O", 0.2898, 0.9143, 0.8455], ["O", 0.3621, 0.5927, 0.8819], ["O", 0.5655, 0.4827, 0.8494], ["O", 0.6533, 0.5979, 0.7965], ["Si", 0.5256, 0.5191, 0.655], ["Zr", 0.5972, 0.1666, 0.7855], ["Si", 0.0087, 0.4908, 0.8076], ["Zr", 0.156, 0.867, 0.8775], ["O", 0.3303, 0.1865, 0.962], ["O", 0.917, 0.0743, 0.9246], ["O", 0.7201, 0.8961, 0.9614], ["O", 0.2848, 0.6273, 0.6255], ["O", 0.0599, 0.0014, 0.9623], ["O", 0.5113, 0.4793, 0.9584], ["O", 0.1635, 0.4817, 0.6726], ["Zr", 0.5919, 0.0558, 0.7004], ["O", 0.1631, 0.8479, 0.6223], ["O", 0.1127, 0.014, 0.8619], ["O", 0.5712, 0.1913, 0.9141], ["O", 0.7288, 0.4694, 0.9218], ["O", 0.4073, 0.0275, 0.7137], ["O", 0.7823, 0.1536, 0.6253], ["Zr", 0.7591, 0.5012, 0.8448], ["O", 0.9248, 0.8072, 0.718], ["O", 0.3703, 0.5197, 0.8272], ["O", 0.415, 0.0513, 0.7679], ["O", 0.561, 0.0546, 0.8226], ["Si", 0.0256, 0.8401, 0.635], ["O", 0.15, 0.275, 0.8683], ["Zr", 0.809, 0.4854, 0.6551], ["O", 0.6522, 0.5015, 0.6678], ["Si", 0.1548, 0.1565, 0.846], ["O", 0.8549, 0.6563, 0.873], ["O", 0.5604, 0.9109, 0.6735], ["O", 0.0471, 0.1314, 0.8206], ["Si", 0.7741, 0.0293, 0.9414], ["O", 0.8193, 0.1052, 0.8593], ["O", 0.1564, 0.8268, 0.9624], ["Si", 0.9561, 0.2008, 0.7187], ["Zr", 0.4605, 0.6017, 0.9302], ["O", 0.8624, 0.4693, 0.6924], ["O", 0.0462, 0.8647, 0.6682], ["O", 0.8212, 0.2091, 0.7088], ["Si", 0.7465, 0.9754, 0.7555], ["O", 0.1684, 0.4661, 0.9151], ["O", 0.5046, 0.0625, 0.6227], ["O", 0.8752, 0.7226, 0.96], ["O", 0.8763, 0.2864, 0.9062], ["Si", 0.321, 0.6295, 0.8172], ["Zr", 0.8711, 0.1333, 0.8202], ["Si", 0.718, 0.6748, 0.7669], ["O", 0.3812, 0.3449, 0.7177], ["Si", 0.2457, 0.6191, 0.8989], ["O", 0.7843, 0.8957, 0.6748], ["Zr", 0.8092, 0.3484, 0.9399], ["Zr", 0.9607, 0.9482, 0.6908], ["O", 0.7529, 0.0652, 0.7835], ["O", 0.4316, 0.6596, 0.9675], ["O", 0.33, 0.6358, 0.7835], ["O", 0.384, 0.4012, 0.7713], ["O", 0.1908, 0.1895, 0.9183], ["O", 0.6046, 0.5783, 0.7425], ["O", 0.8065, 0.1686, 0.9613]]}, "structure_after_r2scan": {"lattice_angstrom": [[9.567, 5.524, 0.0], [-9.567, 5.524, 0.0], [0.0, 0.0, 47.787]], "sites_fractional": [["Ga", 0.9985, 0.4985, 0.5895], ["Ga", 0.1663, 0.83, 0.5848], ["Ga", 0.9963, 0.9938, 0.5885], ["Ga", 0.1639, 0.3352, 0.5881], ["Ga", 0.3283, 0.6625, 0.5888], ["Ga", 0.3325, 0.1647, 0.5809], ["Ga", 0.5012, 0.5038, 0.586], ["Ga", 0.665, 0.8341, 0.5894], ["Ga", 0.5004, 0.0022, 0.5875], ["Ga", 0.6679, 0.3324, 0.5851], ["Ga", 0.833, 0.665, 0.5877], ["Ga", 0.8308, 0.1657, 0.588], ["N", 0.1632, 0.6617, 0.5734], ["N", 0.3333, 0.9989, 0.5728], ["N", 0.1638, 0.1655, 0.5753], ["N", 0.3329, 0.4984, 0.5736], ["N", 0.496, 0.8316, 0.5754], ["N", 0.4998, 0.3329, 0.5735], ["N", 0.6706, 0.6715, 0.5739], ["N", 0.8335, 0.9997, 0.575], ["N", 0.6659, 0.1658, 0.5722], ["N", 0.8345, 0.5007, 0.5741], ["N", 0.9977, 0.8311, 0.5728], ["N", 0.9962, 0.3326, 0.574], ["Ga", 0.1659, 0.6647, 0.533], ["Ga", 0.3339, 0.9985, 0.5319], ["Ga", 0.164, 0.1666, 0.5329], ["Ga", 0.333, 0.5002, 0.5331], ["Ga", 0.4994, 0.8326, 0.5339], ["Ga", 0.5015, 0.3348, 0.532], ["Ga", 0.6685, 0.6688, 0.5332], ["Ga", 0.8329, 0.9999, 0.5338], ["Ga", 0.667, 0.1661, 0.5324], ["Ga", 0.8352, 0.5012, 0.5331], ["Ga", 0.999, 0.8329, 0.5327], ["Ga", 0.9986, 0.3335, 0.5335], ["N", 0.0, 0.5, 0.5194], ["N", 0.1667, 0.8333, 0.5194], ["N", 0.0, 0.0, 0.5194], ["N", 0.1667, 0.3333, 0.5194], ["N", 0.3333, 0.6667, 0.5194], ["N", 0.3333, 0.1667, 0.5194], ["N", 0.5, 0.5, 0.5194], ["N", 0.6667, 0.8333, 0.5194], ["N", 0.5, 0.0, 0.5194], ["N", 0.6667, 0.3333, 0.5194], ["N", 0.8333, 0.6667, 0.5194], ["N", 0.8333, 0.1667, 0.5194], ["Ga", 0.0, 0.5, 0.4784], ["Ga", 0.1667, 0.8333, 0.4784], ["Ga", 0.0, 0.0, 0.4784], ["Ga", 0.1667, 0.3333, 0.4784], ["Ga", 0.3333, 0.6667, 0.4784], ["Ga", 0.3333, 0.1667, 0.4784], ["Ga", 0.5, 0.5, 0.4784], ["Ga", 0.6667, 0.8333, 0.4784], ["Ga", 0.5, 0.0, 0.4784], ["Ga", 0.6667, 0.3333, 0.4784], ["Ga", 0.8333, 0.6667, 0.4784], ["Ga", 0.8333, 0.1667, 0.4784], ["N", 0.1667, 0.6667, 0.465], ["N", 0.3333, 1.0, 0.465], ["N", 0.1667, 0.1667, 0.465], ["N", 0.3333, 0.5, 0.465], ["N", 0.5, 0.8333, 0.465], ["N", 0.5, 0.3333, 0.465], ["N", 0.6667, 0.6667, 0.465], ["N", 0.8333, 1.0, 0.465], ["N", 0.6667, 0.1667, 0.465], ["N", 0.8333, 0.5, 0.465], ["N", 0.0, 0.8333, 0.465], ["N", 1.0, 0.3333, 0.465], ["Ga", 0.1667, 0.6667, 0.4241], ["Ga", 0.3333, 1.0, 0.4241], ["Ga", 0.1667, 0.1667, 0.4241], ["Ga", 0.3333, 0.5, 0.4241], ["Ga", 0.5, 0.8333, 0.4241], ["Ga", 0.5, 0.3333, 0.4241], ["Ga", 0.6667, 0.6667, 0.4241], ["Ga", 0.8333, 1.0, 0.4241], ["Ga", 0.6667, 0.1667, 0.4241], ["Ga", 0.8333, 0.5, 0.4241], ["Ga", 0.0, 0.8333, 0.4241], ["Ga", 1.0, 0.3333, 0.4241], ["N", 0.0, 0.5, 0.4107], ["N", 0.1667, 0.8333, 0.4107], ["N", 0.0, 0.0, 0.4107], ["N", 0.1667, 0.3333, 0.4107], ["N", 0.3333, 0.6667, 0.4107], ["N", 0.3333, 0.1667, 0.4107], ["N", 0.5, 0.5, 0.4107], ["N", 0.6667, 0.8333, 0.4107], ["N", 0.5, 0.0, 0.4107], ["N", 0.6667, 0.3333, 0.4107], ["N", 0.8333, 0.6667, 0.4107], ["N", 0.8333, 0.1667, 0.4107], ["Ga", 0.0, 0.5, 0.3697], ["Ga", 0.1667, 0.8333, 0.3697], ["Ga", 0.0, 0.0, 0.3697], ["Ga", 0.1667, 0.3333, 0.3697], ["Ga", 0.3333, 0.6667, 0.3697], ["Ga", 0.3333, 0.1667, 0.3697], ["Ga", 0.5, 0.5, 0.3697], ["Ga", 0.6667, 0.8333, 0.3697], ["Ga", 0.5, 0.0, 0.3697], ["Ga", 0.6667, 0.3333, 0.3697], ["Ga", 0.8333, 0.6667, 0.3697], ["Ga", 0.8333, 0.1667, 0.3697], ["N", 0.1667, 0.6667, 0.3564], ["N", 0.3333, 1.0, 0.3564], ["N", 0.1667, 0.1667, 0.3564], ["N", 0.3333, 0.5, 0.3564], ["N", 0.5, 0.8333, 0.3564], ["N", 0.5, 0.3333, 0.3564], ["N", 0.6667, 0.6667, 0.3564], ["N", 0.8333, 1.0, 0.3564], ["N", 0.6667, 0.1667, 0.3564], ["N", 0.8333, 0.5, 0.3564], ["N", 0.0, 0.8333, 0.3564], ["N", 1.0, 0.3333, 0.3564], ["H", 0.3333, 1.0, 0.335], ["H", 0.1667, 0.1667, 0.335], ["H", 0.3333, 0.5, 0.335], ["H", 0.5, 0.8333, 0.335], ["H", 0.6667, 0.6667, 0.335], ["H", 0.6667, 0.1667, 0.335], ["H", 0.8333, 0.5, 0.335], ["H", 0.0, 0.8333, 0.335], ["H", 1.0, 0.3333, 0.335], ["Ga", 0.0011, 0.5021, 0.9997], ["Ga", 0.1723, 0.8341, 0.0], ["Ga", 0.0032, 1.0, 0.0026], ["Ga", 0.1634, 0.3294, 0.0014], ["Ga", 0.3452, 0.6672, 0.9992], ["Ga", 0.3353, 0.1692, 0.0006], ["Ga", 0.4979, 0.5029, 0.9967], ["Ga", 0.667, 0.8382, 0.9981], ["Ga", 0.4994, 0.0005, 0.9997], ["Ga", 0.6628, 0.3329, 0.0028], ["Ga", 0.8351, 0.6714, 0.9986], ["Ga", 0.8319, 0.1677, 0.0009], ["N", 0.1736, 0.6667, 0.0118], ["N", 0.3337, 0.0029, 0.0134], ["N", 0.1684, 0.1647, 0.0147], ["N", 0.3313, 0.4943, 0.0135], ["N", 0.5042, 0.8377, 0.0139], ["N", 0.4977, 0.3369, 0.0136], ["N", 0.6668, 0.6694, 0.0111], ["N", 0.8381, 0.0035, 0.0135], ["N", 0.6653, 0.166, 0.0144], ["N", 0.8332, 0.5044, 0.0129], ["N", 0.0021, 0.8324, 0.0137], ["N", 0.9986, 0.3344, 0.0135], ["Ga", 0.1684, 0.6666, 0.0536], ["Ga", 0.3336, 0.0007, 0.0542], ["Ga", 0.1674, 0.1666, 0.055], ["Ga", 0.3337, 0.4993, 0.054], ["Ga", 0.5009, 0.8341, 0.0541], ["Ga", 0.4989, 0.3344, 0.0543], ["Ga", 0.6663, 0.6668, 0.053], ["Ga", 0.8334, 0.0002, 0.0543], ["Ga", 0.6659, 0.1657, 0.0547], ["Ga", 0.8336, 0.5014, 0.0541], ["Ga", 0.0001, 0.8326, 0.0545], ["Ga", 0.9997, 0.3335, 0.0543], ["N", 0.0, 0.5, 0.0677], ["N", 0.1667, 0.8333, 0.0677], ["N", 0.0, 0.0, 0.0677], ["N", 0.1667, 0.3333, 0.0677], ["N", 0.3333, 0.6667, 0.0677], ["N", 0.3333, 0.1667, 0.0677], ["N", 0.5, 0.5, 0.0677], ["N", 0.6667, 0.8333, 0.0677], ["N", 0.5, 0.0, 0.0677], ["N", 0.6667, 0.3333, 0.0677], ["N", 0.8333, 0.6667, 0.0677], ["N", 0.8333, 0.1667, 0.0677], ["Ga", 0.0, 0.5, 0.1087], ["Ga", 0.1667, 0.8333, 0.1087], ["Ga", 0.0, 0.0, 0.1087], ["Ga", 0.1667, 0.3333, 0.1087], ["Ga", 0.3333, 0.6667, 0.1087], ["Ga", 0.3333, 0.1667, 0.1087], ["Ga", 0.5, 0.5, 0.1087], ["Ga", 0.6667, 0.8333, 0.1087], ["Ga", 0.5, 0.0, 0.1087], ["Ga", 0.6667, 0.3333, 0.1087], ["Ga", 0.8333, 0.6667, 0.1087], ["Ga", 0.8333, 0.1667, 0.1087], ["N", 0.1667, 0.6667, 0.1221], ["N", 0.3333, 1.0, 0.1221], ["N", 0.1667, 0.1667, 0.1221], ["N", 0.3333, 0.5, 0.1221], ["N", 0.5, 0.8333, 0.1221], ["N", 0.5, 0.3333, 0.1221], ["N", 0.6667, 0.6667, 0.1221], ["N", 0.8333, 1.0, 0.1221], ["N", 0.6667, 0.1667, 0.1221], ["N", 0.8333, 0.5, 0.1221], ["N", 0.0, 0.8333, 0.1221], ["N", 1.0, 0.3333, 0.1221], ["Ga", 0.1667, 0.6667, 0.163], ["Ga", 0.3333, 1.0, 0.163], ["Ga", 0.1667, 0.1667, 0.163], ["Ga", 0.3333, 0.5, 0.163], ["Ga", 0.5, 0.8333, 0.163], ["Ga", 0.5, 0.3333, 0.163], ["Ga", 0.6667, 0.6667, 0.163], ["Ga", 0.8333, 1.0, 0.163], ["Ga", 0.6667, 0.1667, 0.163], ["Ga", 0.8333, 0.5, 0.163], ["Ga", 0.0, 0.8333, 0.163], ["Ga", 1.0, 0.3333, 0.163], ["N", 0.0, 0.5, 0.1764], ["N", 0.1667, 0.8333, 0.1764], ["N", 0.0, 0.0, 0.1764], ["N", 0.1667, 0.3333, 0.1764], ["N", 0.3333, 0.6667, 0.1764], ["N", 0.3333, 0.1667, 0.1764], ["N", 0.5, 0.5, 0.1764], ["N", 0.6667, 0.8333, 0.1764], ["N", 0.5, 0.0, 0.1764], ["N", 0.6667, 0.3333, 0.1764], ["N", 0.8333, 0.6667, 0.1764], ["N", 0.8333, 0.1667, 0.1764], ["Ga", 0.0, 0.5, 0.2174], ["Ga", 0.1667, 0.8333, 0.2174], ["Ga", 0.0, 0.0, 0.2174], ["Ga", 0.1667, 0.3333, 0.2174], ["Ga", 0.3333, 0.6667, 0.2174], ["Ga", 0.3333, 0.1667, 0.2174], ["Ga", 0.5, 0.5, 0.2174], ["Ga", 0.6667, 0.8333, 0.2174], ["Ga", 0.5, 0.0, 0.2174], ["Ga", 0.6667, 0.3333, 0.2174], ["Ga", 0.8333, 0.6667, 0.2174], ["Ga", 0.8333, 0.1667, 0.2174], ["N", 0.1667, 0.6667, 0.2308], ["N", 0.3333, 1.0, 0.2308], ["N", 0.1667, 0.1667, 0.2308], ["N", 0.3333, 0.5, 0.2308], ["N", 0.5, 0.8333, 0.2308], ["N", 0.5, 0.3333, 0.2308], ["N", 0.6667, 0.6667, 0.2308], ["N", 0.8333, 1.0, 0.2308], ["N", 0.6667, 0.1667, 0.2308], ["N", 0.8333, 0.5, 0.2308], ["N", 0.0, 0.8333, 0.2308], ["N", 1.0, 0.3333, 0.2308], ["H", 0.3333, 1.0, 0.2521], ["H", 0.1667, 0.1667, 0.2521], ["H", 0.3333, 0.5, 0.2521], ["H", 0.5, 0.8333, 0.2521], ["H", 0.6667, 0.6667, 0.2521], ["H", 0.6667, 0.1667, 0.2521], ["H", 0.8333, 0.5, 0.2521], ["H", 0.0, 0.8333, 0.2521], ["H", 1.0, 0.3333, 0.2521], ["O", 0.1575, 0.6781, 0.8816], ["O", 0.1409, 0.3467, 0.6253], ["Zr", 0.7974, 0.6644, 0.9116], ["O", 0.7527, 0.8402, 0.7682], ["O", 0.0057, 0.4912, 0.63], ["Zr", 0.2278, 0.6059, 0.7494], ["Si", 0.4507, 0.9261, 0.8442], ["O", 0.0066, 0.8266, 0.9153], ["O", 0.5484, 0.5178, 0.6219], ["O", 0.0702, 0.374, 0.7301], ["Zr", 0.0191, 0.2336, 0.8995], ["O", 0.0669, 0.1781, 0.6986], ["O", 0.6509, 0.9701, 0.7347], ["O", 0.2865, 0.9622, 0.9058], ["Zr", 0.2588, 0.3857, 0.6941], ["Zr", 0.508, 0.3137, 0.9335], ["Si", 0.0253, 0.7758, 0.7417], ["Si", 0.662, 0.1721, 0.636], ["O", 0.1378, 0.2775, 0.9644], ["O", 0.7366, 0.3005, 0.7568], ["O", 0.545, 0.6605, 0.6681], ["O", 0.6346, 0.3022, 0.9649], ["O", 0.4195, 0.7773, 0.8308], ["O", 0.3393, 0.7136, 0.9213], ["O", 0.3724, 0.3937, 0.6627], ["O", 0.3147, 0.2503, 0.8325], ["Si", 0.1536, 0.488, 0.6391], ["O", 0.9101, 0.3152, 0.814], ["Zr", 0.3731, 0.4215, 0.8667], ["O", 0.0393, 0.4981, 0.7739], ["O", 0.4624, 0.9752, 0.9626], ["O", 0.8884, 0.7007, 0.763], ["Zr", 0.8978, 0.421, 0.7328], ["O", 0.5062, 0.95, 0.8767], ["Si", 0.637, 0.8258, 0.6601], ["O", 0.8816, 0.6682, 0.6268], ["O", 0.4429, 0.4138, 0.9061], ["O", 0.9676, 0.4799, 0.9621], ["O", 0.997, 0.9531, 0.6262], ["O", 0.9178, 0.5526, 0.8179], ["O", 0.6727, 0.2131, 0.6689], ["Si", 0.3468, 0.9525, 0.7453], ["O", 0.6012, 0.3237, 0.8078], ["Zr", 0.6818, 0.1514, 0.8819], ["Si", 0.4541, 0.4801, 0.7397], ["Si", 0.1692, 0.1669, 0.949], ["O", 0.726, 0.3262, 0.862], ["O", 0.1808, 0.9072, 0.7504], ["O", 0.155, 0.5512, 0.8247], ["O", 0.6943, 0.3298, 0.6236], ["Zr", 0.4356, 0.9349, 0.9234], ["O", 0.6484, 0.0043, 0.9192], ["O", 0.644, 0.7039, 0.9147], ["O", 0.3399, 0.8035, 0.7429], ["Zr", 0.48, 0.4158, 0.807], ["O", 0.353, 0.5444, 0.7278], ["O", 0.9211, 0.0876, 0.7449], ["O", 0.6574, 0.8409, 0.627], ["O", 0.0511, 0.6465, 0.7329], ["Si", 0.0291, 0.8451, 0.949], ["O", 0.305, 0.9262, 0.845], ["O", 0.3562, 0.5807, 0.8827], ["O", 0.5589, 0.4705, 0.8496], ["O", 0.6651, 0.5982, 0.7967], ["Si", 0.5293, 0.517, 0.6548], ["Zr", 0.6194, 0.1746, 0.7886], ["Si", 0.0078, 0.4843, 0.8074], ["Zr", 0.1606, 0.8678, 0.876], ["O", 0.3219, 0.1849, 0.9599], ["O", 0.9045, 0.0671, 0.9241], ["O", 0.7161, 0.8925, 0.9619], ["O", 0.2864, 0.6246, 0.6256], ["O", 0.0541, 0.0019, 0.9612], ["O", 0.5083, 0.476, 0.9582], ["O", 0.1685, 0.4793, 0.6728], ["Zr", 0.6118, 0.0618, 0.7017], ["O", 0.1619, 0.8379, 0.6224], ["O", 0.1123, 0.0087, 0.8588], ["O", 0.5588, 0.183, 0.9127], ["O", 0.7261, 0.4662, 0.9224], ["O", 0.4335, 0.0399, 0.7176], ["O", 0.7912, 0.1549, 0.6254], ["Zr", 0.7548, 0.4931, 0.8437], ["O", 0.9693, 0.8517, 0.7203], ["O", 0.3764, 0.5187, 0.8273], ["O", 0.4387, 0.0464, 0.7722], ["O", 0.5933, 0.0599, 0.8295], ["Si", 0.0216, 0.8231, 0.635], ["O", 0.1527, 0.2688, 0.8648], ["Zr", 0.8078, 0.471, 0.6569], ["O", 0.6541, 0.4959, 0.6677], ["Si", 0.1525, 0.1505, 0.8426], ["O", 0.8434, 0.6473, 0.8724], ["O", 0.5726, 0.9157, 0.6742], ["O", 0.0319, 0.1209, 0.8194], ["Si", 0.7659, 0.0255, 0.9421], ["O", 0.8504, 0.1289, 0.8652], ["O", 0.1536, 0.8292, 0.9617], ["Si", 0.9707, 0.2086, 0.7213], ["Zr", 0.4564, 0.5962, 0.93], ["O", 0.8628, 0.4711, 0.6953], ["O", 0.034, 0.8319, 0.6686], ["O", 0.8349, 0.2155, 0.7109], ["Si", 0.7619, 0.9834, 0.7577], ["O", 0.131, 0.4448, 0.9087], ["O", 0.512, 0.0562, 0.624], ["O", 0.8733, 0.7218, 0.9596], ["O", 0.8539, 0.2747, 0.9074], ["Si", 0.3214, 0.6235, 0.8173], ["Zr", 0.8597, 0.1265, 0.8236], ["Si", 0.7325, 0.6831, 0.7678], ["O", 0.4051, 0.3612, 0.7163], ["Si", 0.231, 0.6037, 0.8973], ["O", 0.7893, 0.8894, 0.6764], ["Zr", 0.8097, 0.3496, 0.9412], ["Zr", 0.9766, 0.9522, 0.6872], ["O", 0.7446, 0.0601, 0.7859], ["O", 0.4294, 0.6576, 0.967], ["O", 0.3312, 0.6309, 0.7837], ["O", 0.4003, 0.4086, 0.7701], ["O", 0.1705, 0.1887, 0.9162], ["O", 0.6205, 0.5964, 0.7424], ["O", 0.8019, 0.1656, 0.962]]}, "definitions": "The barrier for holes is the channel's valence edge less the insulator's, and that for electrons is the insulator's conduction edge less the channel's. By our own rule, the glass's valence edge passes over one filled level for every 20 anions, which in oxides usually puts it 0.2 to 0.7 eV under the highest, and with nitrogen can put it further. Its conduction edge passes over up to as many empty levels that are spread over fewer than ten atoms.", "run_times": ["r²SCAN and HSE06 on the channel's crystal (4 atoms): 11 s on 16 vCPUs (Intel Xeon).", "melt, quench and vibrations of the glass with PET-MAD, 6 runs (108 atoms): 3,154 to 3,234 s each on 4 vCPUs (AMD EPYC).", "r²SCAN relaxation of the glass in the DFT code, 6 runs (108 atoms): 109 to 678 s each on 16 vCPUs (AMD EPYC, Intel Xeon).", "levels of the glass in the DFT code, once with HSE06 and twice with dielectric-dependent PBE0, 6 runs (108 atoms): 219 to 726 s each on 16 vCPUs (AMD EPYC, Intel Xeon).", "melt and quench of the insulator on the channel with PET-MAD, 10 runs (291 atoms): 801 to 1,720 s each on 16 vCPUs (AMD EPYC, Intel Xeon).", "r²SCAN relaxation of the stack in the DFT code, 10 runs (381 atoms): 300 to 501 s each on 16 vCPUs (AMD EPYC, Intel Xeon)."]}